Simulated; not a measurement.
{"material": "P6₃/mmc Hf₃Al₃C₅(0001) on Pmmn CuTe(001)", "family": "joints between two conductors", "design": {"substrate": "CuTe", "film": "Hf3Al3C5", "fit": 1}, "method": "One abrupt interface between two stoichiometric slabs in vacuum, at 0 K, with the film strained to the substrate. Indices are on the axes of each space group's standard setting. Each crystal was relaxed beforehand in r²SCAN+rVV10 in VASP. The learned potential PET-MAD ranked its faces and endings, and with D3 chose the arrangement, and but for magnetic metals and some other magnets set the film's thinning and inner displacements and each slab's far face, which DFT holds as they are. r²SCAN+rVV10 in our DFT code (PAW, 480 eV, dipole correction) relaxed up to 6 Å on each side of the interface, and the same atoms of each slab alone, for up to three pairs of endings. The values are those of the pair with the highest work of separation less the cost of its two cuts, which is the potential's less what the bare slabs gain in DFT.", "check_against_measurements": {"summary": "The works were compared with published values for 30 pairs. The 6 pairs of solid elements, whose values rest on estimated surface energies, were 0.27 J/m² off (root mean square), but the 24 of a metal on a carbide, nitride or boride, mostly measured as liquid drops and then raised by 28% (the median by which the solid metals' calculated surface energies exceed their liquids' measured surface tensions), were 1.3 J/m² too high on average, and their differences hardly beat predicting none (1.15 against 1.26 J/m²). The work functions of 41 faces, nearly all of elements, were 0.31 eV off, and 0.11 eV too low on average. Works between other compounds, and the distance, are unchecked. About a fifth of the library was added after this comparison: most of its magnets, ordered alloys and semimetals, every crystal of over 24 atoms, and those with Pr, Nd or a noble gas.", "properties": {"work of separation": {"bar": "missed, with an error in a change of 1.18 J/m², against a bar of 0.45 and 1.44 for predicting no change", "least_change_taken_as_resolved": "1.45 J/m²"}, "contact potential": {"bar": "missed, with an error in a change of 0.41 eV, against a bar of 0.30 and 0.82 for predicting no change", "least_change_taken_as_resolved": "0.45 eV"}}}, "warnings": ["Nothing tests how far the two crystals would react in time, or whether this interface could be grown. Other faces, endings or oxygen contents can give very different values."], "caution": "Some of these results are doubtful; see the notes after them.", "substrate": {"formula": "CuTe", "space_group": "Pmmn", "lattice_lengths_A": [3.195, 3.984, 7.101], "face": "(001)", "cells_in_the_ending": 1, "outer_planes_before_relaxing": "Te, Cu at 1.7 Å, Cu at 2.2 Å", "on_the_relaxed_bare_face": "each element's outermost atom lies at a depth of 0.0 Å for Te and 1.7 Å for Cu", "bare_work_function_eV": 4.62}, "film": {"formula": "Hf3Al3C5", "space_group": "P6_3/mmc", "lattice_lengths_A": [3.312, 3.312, 27.327], "face": "(0001)", "cells_in_the_ending": 1, "outer_planes_before_relaxing": "Al, C at 0.7 Å, Hf at 2.2 Å", "on_the_relaxed_bare_face": "each element's outermost atom lies at a depth of 0.0 Å for Al, 0.6 Å for C and 2.2 Å for Hf", "note": "The lattice lengths are the unstrained crystal's, and the bare levels the strained film's.", "bare_work_function_eV": 3.17}, "fit": "4 cells of Hf₃Al₃C₅(0001) on 3 of CuTe(001), with [11-20] along [100], in 38.2 Å² and 68 atoms; the film is strained by +4.2% and −3.5% in the plane and +0.0% along its normal", "values": {"work_of_separation_J_per_m2": 1.48, "shortest_distance_across_A": 2.74, "contact_potential_eV": -1.45}, "standard_errors": {}, "definitions": {"work_of_separation_J_per_m2": "The energy to part the interface into two relaxed slabs, with the film still strained.", "shortest_distance_across_A": "The shortest distance between an atom of the substrate and one of the film.", "contact_potential_eV": "The film's work function less the substrate's, on the bare faces that join."}, "search": ["the learned potential PET-MAD, with D3's dispersion, relaxed 32 placings of 2 pairs of endings, and has a work of separation of 1.56 J/m² for this one", "CuTe ends, before relaxing and in one cell of its face, in Te, Cu at 1.7 Å, Cu at 2.2 Å", "Hf₃Al₃C₅ ends, before relaxing and in one cell of its face, in Al, C at 0.7 Å, Hf at 2.2 Å"], "other_endings": ["in the same DFT with Hf₃Al₃C₅ ending in AlC, Al at 2.0 Å, C at 2.7 Å, which ranks 1.12 J/m² behind: contact potential −0.42 eV and work of separation 0.37 J/m², with a bare work function of 4.21 eV for Hf₃Al₃C₅ and Al–Te nearest across (its joined cell's furthest atom, of Al, moved 0.36 Å)"], "bonding": "shortest distance across 2.74 Å (Al–Te, the film's atom first); contacts within 1.17 times their covalent radii and 0.7 Å of both atoms' shortest: Al–Te 10.5 per nm² at 2.74–2.99 Å", "structure": {"cell_A": [[3.195, 0.0, 0.0], [0.0, 11.953, 0.0], [0.0, 0.0, 38.4]], "symbols": "Te Cu Cu Te Te Cu Cu Te Te Cu Cu Te Te Cu Cu Te Te Cu Cu Te Te Cu Cu Te Al C Al C Hf C Hf C Hf C Al Al C Al C Hf C Hf C Hf C Al Al C Al C Hf C Hf C Hf C Al Al C Al C Hf C Hf C Hf C Al", "substrate_atoms": 24, "positions_from_the_learned_potential_A": [[1.6, 11.94, 6.58], [1.6, 1.98, 8.24], [0.01, 11.94, 8.76], [3.19, 1.98, 10.41], [1.66, 11.91, 13.56], [1.63, 2.04, 15.02], [0.03, 0.0, 15.68], [0.23, 2.07, 17.26], [1.6, 3.97, 6.58], [1.6, 5.96, 8.24], [0.01, 3.98, 8.76], [3.19, 5.97, 10.41], [1.65, 4.01, 13.4], [1.63, 5.98, 15.01], [0.04, 4.02, 15.55], [3.11, 5.97, 17.26], [1.6, 7.96, 6.58], [1.6, 9.95, 8.24], [0.01, 7.96, 8.76], [3.19, 9.95, 10.41], [1.45, 8.05, 13.54], [1.55, 9.97, 15.25], [3.09, 7.99, 15.65], [2.98, 9.97, 17.53], [0.76, 4.6, 31.82], [2.36, 3.54, 31.61], [2.36, 3.56, 29.65], [0.76, 4.55, 28.75], [0.76, 2.52, 27.36], [2.36, 3.54, 26.07], [0.76, 4.54, 24.73], [0.77, 2.55, 23.35], [2.36, 3.57, 22.11], [0.79, 4.47, 20.55], [0.75, 2.48, 19.87], [2.36, 1.61, 31.82], [0.76, 0.55, 31.61], [0.76, 0.57, 29.65], [2.36, 1.56, 28.75], [2.36, 11.48, 27.36], [0.76, 0.55, 26.07], [2.36, 1.55, 24.74], [2.36, 11.51, 23.38], [0.76, 0.56, 22.14], [2.35, 1.47, 20.6], [2.4, 11.45, 19.9], [0.76, 10.57, 31.82], [2.36, 9.51, 31.61], [2.36, 9.54, 29.65], [0.76, 10.53, 28.75], [0.76, 8.5, 27.36], [2.36, 9.51, 26.07], [0.76, 10.52, 24.75], [0.76, 8.5, 23.37], [2.36, 9.55, 22.15], [0.8, 10.49, 20.7], [0.73, 8.55, 19.87], [2.36, 7.58, 31.82], [0.76, 6.53, 31.61], [0.76, 6.55, 29.65], [2.36, 7.54, 28.75], [2.36, 5.51, 27.36], [0.76, 6.53, 26.07], [2.36, 7.52, 24.74], [2.36, 5.53, 23.34], [0.76, 6.57, 22.11], [2.33, 7.51, 20.57], [2.38, 5.51, 19.84]], "relaxed_positions_A": [[1.6, 11.94, 6.58], [1.6, 1.98, 8.24], [0.01, 11.94, 8.76], [3.19, 1.98, 10.41], [1.64, 11.92, 13.55], [1.64, 2.04, 15.01], [0.03, 0.0, 15.67], [0.28, 2.04, 17.29], [1.6, 3.97, 6.58], [1.6, 5.96, 8.24], [0.01, 3.98, 8.76], [3.19, 5.97, 10.41], [1.67, 4.01, 13.41], [1.6, 5.97, 15.01], [0.06, 4.01, 15.59], [3.08, 6.0, 17.29], [1.6, 7.96, 6.58], [1.6, 9.95, 8.24], [0.01, 7.96, 8.76], [3.19, 9.95, 10.41], [1.44, 8.03, 13.54], [1.54, 9.98, 15.24], [3.05, 8.0, 15.65], [2.96, 9.97, 17.53], [0.77, 4.61, 31.9], [2.36, 3.55, 31.69], [2.37, 3.57, 29.72], [0.77, 4.57, 28.82], [0.77, 2.53, 27.43], [2.37, 3.55, 26.14], [0.77, 4.54, 24.8], [0.77, 2.54, 23.43], [2.37, 3.56, 22.2], [0.79, 4.46, 20.62], [0.75, 2.47, 19.95], [2.36, 1.62, 31.9], [0.77, 0.56, 31.69], [0.77, 0.58, 29.72], [2.37, 1.58, 28.82], [2.37, 11.5, 27.43], [0.77, 0.56, 26.14], [2.37, 1.56, 24.81], [2.37, 11.5, 23.45], [0.77, 0.56, 22.22], [2.35, 1.46, 20.66], [2.39, 11.44, 19.97], [0.77, 10.59, 31.9], [2.36, 9.53, 31.69], [2.37, 9.55, 29.72], [0.77, 10.54, 28.82], [0.77, 8.51, 27.43], [2.37, 9.53, 26.14], [0.77, 10.52, 24.82], [0.77, 8.5, 23.44], [2.36, 9.54, 22.22], [0.79, 10.46, 20.72], [0.73, 8.51, 19.95], [2.36, 7.6, 31.9], [0.77, 6.54, 31.69], [0.77, 6.56, 29.72], [2.37, 7.56, 28.82], [2.37, 5.52, 27.43], [0.77, 6.54, 26.14], [2.37, 7.53, 24.81], [2.37, 5.52, 23.41], [0.77, 6.56, 22.19], [2.34, 7.48, 20.63], [2.39, 5.48, 19.93]], "largest_force_eV_per_A": 0.015}, "notes_on_the_results": {"warnings": ["Hf₃Al₃C₅ has few states at its Fermi level, which its faces, strain or doping can therefore move, and it's calculated without spin–orbit coupling."]}, "run_times": ["structure search with the learned potential PET-MAD and D3 (68 atoms): 176 s on 16 vCPUs (AMD EPYC).", "r²SCAN+rVV10 relaxation of a slab in our DFT code, 5 runs (24 to 68 atoms): 56 to 282 s each on 16 vCPUs (Intel Xeon).", "r²SCAN+rVV10 single point of a slab in our DFT code, 5 runs (24 to 68 atoms): 150 to 532 s each on 16 vCPUs (Intel Xeon)."]}